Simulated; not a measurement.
{"formula": "TiMn2As4", "space_group": "C2/m", "property": "band gap", "method": {"name": "HSE06, without phonons or spin–orbit coupling", "program": "dft", "known_error": "In our tests HSE06 closed several narrow gaps, of up to 0.3 eV, and an optical one of 0.75 eV. A zero can also be false where the real crystal has a lower symmetry."}, "notes": ["The run keeps the crystal's symmetry, so it could miss a gap that needs orbitals or charges to order.", "The remaining notes are on the crystal's structure and ground state.", "r²SCAN can give a metal moments that are too large, or that the real one lacks, and can choose the wrong order."], "structure": {"cell": {"a": 12.918, "b": 3.548, "c": 6.216, "beta": 114.17}, "sites": [["Ti", "2a", 0, 0, 0], ["Mn", "4i", 0.2476, 0, 0.2823], ["As", "4i", 0.1527, 0, 0.8328], ["As", "4i", 0.389, 0, 0.6941]], "relaxed_in": "r²SCAN", "starting_structure": "a calculated one from the Alexandria database"}, "values": {"band_gap_eV": 0.0}, "ground_state": {"method": "r²SCAN", "program": "dft", "energy_above_hull_meV_per_atom": 99, "band_gap_eV": 0.0, "magnetic_order": "antiferromagnetic"}, "run_times": {"this_property": ["HSE06 single point with band energies (14 atoms, 100 k-points, bands at 7 k-points, spin-polarised): 4.3 min on 16 vCPUs (Intel Xeon).", "HSE06 single point (14 atoms, 100 k-points, spin-polarised): 90 s on 16 vCPUs (Intel Xeon).", "Together these used 93 vCPU-minutes."]}}